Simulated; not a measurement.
{"formula": "Hf2TiNbO", "space_group": "P4/mmm", "property": "electric field gradients and quadrupole couplings", "method": {"name": "r²SCAN", "program": "dft", "known_error": "In our tests on 74 crystals, none a known magnet or with a U, 83 quadrupole couplings lay typically 10% from the measured ones, but small ones can be far off, and in four salts with nearly degenerate d orbitals Fe's Mössbauer splittings were mostly 1.6 to 3 times too large."}, "notes": ["The gradients are for atoms at rest. Vzz is the tensor's principal value of largest size. A coupling is the size of eQVzz/h, for the isotope's tabulated quadrupole moment Q (Stone, IAEA, INDC(NDS)-0833, 2021).", "Spin–orbit coupling is left out, which can move the gradients at and beside Hf. In our tests it moved some heavy elements' by next to nothing, and Bi's in Bi₂Se₃ by over half.", "The gradients are those of the magnetic state, whose order, uneven filling of the orbitals or slight distortion can give a site a gradient or an asymmetry that the structure's symmetry forbids. Where it makes a site's atoms differ, the largest is given. An NQR line leaves out the hyperfine field of that order, which would split it."], "caution": "Some of these results are doubtful; see the notes after them.", "structure": {"cell": {"a": 4.507, "c": 4.048}, "sites": [["Hf", "2e", 0, 0.5, 0.5], ["Ti", "1a", 0, 0, 0], ["Nb", "1c", 0.5, 0.5, 0], ["O", "1b", 0, 0, 0.5]], "relaxed_in": "r²SCAN", "starting_structure": "a calculated one from the Alexandria database"}, "values": {"sites": {"Hf": {"Vzz_1e21_V_per_m2": 11.9, "asymmetry": 0.01, "isotope": "177Hf", "quadrupole_coupling_size_MHz": 971, "highest_NQR_line_MHz": 208}, "Ti": {"Vzz_1e21_V_per_m2": -1.23, "asymmetry": 0.0, "isotope": "49Ti", "quadrupole_coupling_size_MHz": 7.37, "highest_NQR_line_MHz": 1.58}, "Nb": {"Vzz_1e21_V_per_m2": 0.92, "asymmetry": 0.0, "Vzz_axis": "along c", "isotope": "93Nb", "quadrupole_coupling_size_MHz": 7.15, "highest_NQR_line_MHz": 1.19}, "O": {"Vzz_1e21_V_per_m2": -1.56, "asymmetry": 0.0, "isotope": "17O", "quadrupole_coupling_size_MHz": 0.965, "highest_NQR_line_MHz": 0.289}}}, "ground_state": {"method": "r²SCAN", "program": "dft", "energy_above_hull_meV_per_atom": 93, "magnetic_order": "ferrimagnetic", "kind_of_order_is_decided_in_this_method": false}, "notes_on_the_results": {"notes": ["At Nb, a coarser mesh of k-points changes the gradient by 13%.", "By Löwdin's projections, Nb's d orbitals hold 4.43 electrons, and dxy + dx²−y² − (dxz + dyz)/2 − dz² is −0.08, with z along the axis of Vzz. These counts move charge from anions to cations, so they compare only between sites with like neighbours, and to about 0.03 electron. A positive imbalance makes Vzz more positive, but uneven p orbitals, which aren't counted, often outweigh it.", "At Hf, Ti and O, a coarser mesh of k-points may change the gradient by up to a quarter, or by 0.04 × 10²¹ V/m² where it is small.", "The remaining notes are on the crystal's structure and ground state.", "The magnetic order is undecided, since the lowest states are too close to rank with confidence. DFT often gives a metal weak moments that the real one lacks, so this one's may not be real."]}, "run_times": {"this_property": ["r²SCAN single point with electric field gradients (5 atoms, 4,536 k-points, spin-polarised): 53 s on 16 vCPUs (AMD EPYC).", "r²SCAN single point with electric field gradients (5 atoms, 2,156 k-points, spin-polarised): 2.0 min on 4 vCPUs (Intel Xeon).", "r²SCAN single point (5 atoms, 1,024 k-points, spin-polarised): 82 s on 4 vCPUs (Intel Xeon).", "Together these used 28 vCPU-minutes."]}}